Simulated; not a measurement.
{"formula": "Fe2P2O7", "space_group": "C2/m", "property": "magnetic ground state among collinear orders", "method": {"name": "r²SCAN+U (U = 2.5 eV on Fe)", "program": "dft", "known_error": "On oxides and halides with a U in our tests, it told rightly whether a magnet has a net moment or is an antiferromagnet in 158 of 184, missed measured ordered moments by 0.3 μB on average, and gave an order to 10 of 11 that really have none. Its competing phases and elements may have used any of our builds. Put on one zero, their energies agreed within 0.13 meV per atom in nine of ten, but about one magnetic run in fifty ended in another state."}, "notes": ["The moments are spins alone, and a site's is that within a sphere whose radius is about 0.4 of its atom's shortest bond.", "A label such as O2 counts that element's sites, in the structure's order.", "In our tests on oxides, the gap in r²SCAN with a U missed measured ones by 0.5 eV on average, and was about as often too wide as too narrow."], "caution": "Some of these results are doubtful; see the notes after them.", "values": {"magnetic_order": "antiferromagnetic", "kind_of_order_is_decided_in_this_method": true, "net_moment_μB_per_formula_unit": 0.0, "site_moments_μB": {"Fe": [3.32, -3.32], "O2": [0.05, -0.05], "O3": [0.04, -0.04]}, "list_of_orders": [{"order": "the ground state's order (spins opposed in none of the Fe–Fe pairs at 3.22 Å, 2/3 at 4.32 Å, half at 5.71 Å and all at 7.37 Å)", "energy_meV_per_magnetic_atom": -4.4}, {"order": "spins opposed in none of the Fe–Fe pairs at 3.22 Å, 2/3 at 4.32 Å, half at 5.71 Å and none at 7.37 Å", "energy_meV_per_magnetic_atom": -4.3}, {"order": "spins opposed in none of the Fe–Fe pairs at 3.22 Å, 2/3 at 4.32 Å, all at 5.71 Å and all at 7.37 Å", "energy_meV_per_magnetic_atom": -2.5}, {"order": "spins opposed in none of the Fe–Fe pairs at 3.22 Å, 2/3 at 4.32 Å, all at 5.71 Å and none at 7.37 Å", "energy_meV_per_magnetic_atom": -2.3}, {"order": "spins opposed in all of the Fe–Fe pairs at 3.22 Å, 1/3 at 4.32 Å, all at 5.71 Å and none at 7.37 Å", "energy_meV_per_magnetic_atom": -2.3}, {"order": "parallel spins", "energy_meV_per_magnetic_atom": 0}]}, "structure": {"cell": {"a": 8.571, "b": 7.539, "c": 7.37, "beta": 123.47}, "sites": [["Fe", "4g", 0, 0.2135, 0], ["P", "4i", 0.1592, 0, 0.7491], ["O", "2c", 0, 0, 0.5], ["O", "4i", 0.0601, 0, 0.8708], ["O", "8j", 0.2314, 0.3309, 0.2082]], "relaxed_in": "r²SCAN+U (U = 2.5 eV on Fe)", "starting_structure": "a calculated one from the Alexandria database"}, "ground_state": {"method": "r²SCAN+U", "program": "dft", "energy_above_hull_meV_per_atom": 84}, "notes_on_the_results": {"notes": ["By their coarse meshes of k-points, the list's energies can be several meV off.", "The crystal lies 84 meV per atom above another structure of this formula, a measured one (COD 4000291) in space group P2_1/c.", "Spins are parallel out to 3.22 Å, and opposed in 2/3 of the Fe–Fe pairs at 4.32 Å and in half at 5.71 Å. The spins form (1 1 −1) layers 2.2 to 2.9 Å apart, two up and two down.", "This is the lowest state found from 13 collinear starts. The list's distances and energies, per Fe, are from rougher runs with fewer k-points, on the structure relaxed from parallel spins. With the full k-points, and relaxed only where that promised a gain, this state lies 4.4 meV per Fe below parallel spins. Relaxing this order promised next to no gain, so its structure is the one to which the parallel start relaxed. The list leaves out further states, from −2.2 up.", "The electrons with a U may settle in several states, and this is the lowest that a search found in this cell."]}}